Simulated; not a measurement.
{"material": "α-In₂Se₃ (fourfold side up) on α-In₂Se₃ (fourfold side down), antiparallel, under a vertical pressure of 0.5 GPa", "series": ["α-In₂Se₃ (fourfold side up) on α-In₂Se₃ (fourfold side down), antiparallel: the vertical pressure changes"], "method": "Plane-wave PAW DFT in VASP, with static nuclei and a dipole correction, for a free-standing stack. It's relaxed in r²SCAN+rVV10 at 380 eV and 9×9 k-points, and again in each of rev-vdW-DF2, optB86b-vdW and LDA, on that method's own lattice. The lattice is the lone layer's. HSE06-D3(BJ) gives single points on the r²SCAN+rVV10 structures, at 350 eV and 6×6 k-points. Levels are generalised Kohn–Sham ones, on the mesh and the lines of symmetry, or for HSE06 on its mesh and at the main method's edges and valleys. Spin–orbit coupling is left out unless it's named, and starts with spin were tried in r²SCAN+rVV10. Each layer's type of structure is assumed, and it may never have been made in that form. The whole upper layer is shifted along the cell's long diagonal, and at each shift only its mean place in the plane is held. Each stacking keeps its symmetry, which in the hollows is threefold. Barriers and stresses are read from a Fourier series through those energies and slopes. The pressure is a constant force on the outermost atoms, whose work the energies include. Real bilayers switch by moving their walls, so the barrier gives no coercive field. The FFT grids are set by hand, so that compared runs share them, and VASP warns wherever one is under its accurate size.", "definitions": "In the eclipsed stacking the facing anions lie over each other, and the hollow ones are a third and two thirds of the cell's long diagonal from it. A stacking's letters are its planes' sites from the bottom, with capitals for the anions and a space between layers. Two layers are parallel if the sites run the same way from the first plane of each to its second. The binding energy is against the layers alone on the same lattice, per area of one interface, and a spacing is between the facing planes of atoms. The potential's step is the electrostatic potential in the vacuum above less that below, and so is positive where the dipole points up. An electron's vacuum level is that much higher below than above. The polarisation is the dipole per area, which is ε₀ times the step. The moved electrons are those that cross the middle of a gap as the layers are put together.", "known_errors": ["Against measurements, r²SCAN+rVV10's mean absolute error, as a share of their mean, is 16% for the steps of BN's and four dichalcogenides' parallel stacks of 2 to 6 layers (chiefly Wang et al., arXiv:2108.07659, and Cao et al., arXiv:2407.20303; 14 values, mostly too low; 18% in changes between like cases, with 13 of 16 the right way; mark met); 2.8% for a BN bilayer's steps up to 1.7 GPa (arXiv:2609.30491; 5 values, mostly too high; 13% in changes between like cases, with 10 of 10 the right way; mark met); 6% for the splittings at K between the layers of WSe₂ (2 values; 36% in changes between like cases, with 1 of 1 the right way; mark met); 7% for bilayers' shear modes (10 values, mostly too low; 29% in changes between like cases, with 4 of 4 the right way; mark met); 6% for their breathing modes (7 values, mostly too low; 48% in changes between like cases, with 5 of 5 the right way; mark met); 51% for a shear wall's width in WS₂ (Weston et al., arXiv:1911.12664, who don't define it; 1 value, too high; mark missed); 0.3% for hexagonal layers' lattice constants, against their bulk crystals' (11 values, mostly too high; 2.2% in changes between like cases, with 53 of 53 the right way; mark met); 1.6% for the distances between layers' middles, against their bulk crystals' (13 values, mostly too high; 3.4% in changes between like cases, with 67 of 67 the right way; mark met). The marks are our own, and were set beforehand.", "Barriers and binding energies weren't checked against measurements. In an early sample of these bilayers, the bridge's energy differs from the RPA's by 6% (40 cases, and 30% at worst) in r²SCAN+rVV10, and by 77% (40 cases, mostly above, and 124% at worst) in HSE06-D3(BJ). Neither the RPA nor HSE06-D3(BJ) has its own spacings, on which that energy depends steeply.", "The LDA has no long-range dispersion. Its binding energies in an early sample of bilayers differ from r²SCAN+rVV10's by 34% (144 cases, mostly below, and 50% at worst).", "In an early sample, Quantum ESPRESSO differs from VASP by 7% (47 cases, mostly below, and at worst −9.9 against +1.9 mV) in the step, and 11% (56 cases, mostly below, and 18% at worst) in the bridge's energy. Each such percentage is the sum of the differences' sizes over the sum of the values'. A later case can differ by more than the sample's worst.", "A Janus layer's own step differs between the codes through Quantum ESPRESSO's potentials, which were made for PBE. In one MoSSe layer its step is 11% under VASP's with PseudoDojo's and 5% over with SG15's, while harder potentials move VASP's by under 2%.", "Band edges and gaps weren't checked against measurements. These methods' gaps, HSE06's included, are usually under a free layer's quasiparticle gap.", "Sliding needn't be the easiest way out of a hollow, since a layer of this type can also change into its β form. "], "doubts": ["Some of these results are doubtful; see the notes after them."], "layers_from_the_bottom": [{"layer": "α-In₂Se₃ (fourfold side down)", "structure": "of α-In₂Se₃'s type", "r²SCAN+rVV10": {"own_lattice_constant_A": 4.028, "strain_percent": 0.0, "size_of_its_own_step_V": 1.364}}, {"layer": "α-In₂Se₃ (fourfold side up)", "structure": "of α-In₂Se₃'s type", "r²SCAN+rVV10": {"own_lattice_constant_A": 4.028, "strain_percent": 0.0, "size_of_its_own_step_V": 1.364}}], "symmetry": "The two hollow stackings are each other's mirror images, with the same energy and opposite dipoles. So only the first is listed, and the bridge and the eclipsed stacking have no vertical dipole.", "lattice_constant_A": {"r²SCAN+rVV10": 4.028, "rev-vdW-DF2": 4.057, "optB86b-vdW": 4.047, "LDA": 3.982}, "stackings": {"first hollow": {"sites": "AbBcA BaCcB", "spacing_A": {"r²SCAN+rVV10": 2.976, "rev-vdW-DF2": 2.83, "optB86b-vdW": 2.835, "LDA": 2.705}, "potential's_step_mV": {"r²SCAN+rVV10": 22.4, "rev-vdW-DF2": 37.9, "optB86b-vdW": 36.0, "LDA": 47.1, "HSE06-D3(BJ)": 17.5}, "upward_force_left_on_the_upper_layer_eV_per_A_per_cell": {"HSE06-D3(BJ)": -0.119}, "electrons_moved_up_1e12_per_cm2": {"r²SCAN+rVV10": [-0.84]}, "rise_of_the_mean_potential_at_the_atoms_between_the_layers_mV": {"r²SCAN+rVV10": 21.9, "rev-vdW-DF2": 38.2, "rev-vdW-DF2 with spin–orbit coupling": 38.8, "optB86b-vdW": 36.3, "LDA": 47.8, "HSE06": 16.2}, "shear_mode_of_rigid_layers_per_cm": {"r²SCAN+rVV10": 13.8, "optB86b-vdW": 14.5, "LDA": 15.5}, "breathing_mode_of_rigid_layers_per_cm": {"r²SCAN+rVV10": 24.2, "rev-vdW-DF2": 24.9, "optB86b-vdW": 24.9, "LDA": 26.8}, "gap_eV": {"r²SCAN+rVV10": 1.013, "rev-vdW-DF2": 0.447, "rev-vdW-DF2 with spin–orbit coupling": 0.417, "optB86b-vdW": 0.499, "LDA": 0.43, "HSE06": 1.358}, "valence_and_conduction_edges_against_the_vacuum_above_eV": {"r²SCAN+rVV10": [-5.277, -4.264], "rev-vdW-DF2": [-5.199, -4.752], "rev-vdW-DF2 with spin–orbit coupling": [-5.16, -4.743], "optB86b-vdW": [-5.163, -4.665], "LDA": [-5.05, -4.62], "HSE06": [-5.484, -4.126]}, "their_places": {"r²SCAN+rVV10": ["0.30 of the way from Γ to M, with 56% and 44% on the layers from the bottom", "Γ, with 48% and 52% on the layers from the bottom"], "rev-vdW-DF2 with spin–orbit coupling": ["0.38 of the way from Γ to K, with 51% and 49% on the layers from the bottom", "Γ, with 48% and 52% on the layers from the bottom"], "HSE06": ["0.33 of the way from Γ to M, with 54% and 46% on the layers from the bottom", "Γ, with 49% and 51% on the layers from the bottom"]}}, "bridge": {"sites": "midway between the hollows", "energy_over_the_first_hollow_meV_per_cell": {"r²SCAN+rVV10": 27.97, "LDA": 31.33, "HSE06-D3(BJ)": 39.44}, "spacing_A": {"r²SCAN+rVV10": 3.105, "LDA": 2.851}, "upward_force_left_on_the_upper_layer_eV_per_A_per_cell": {"HSE06-D3(BJ)": -0.113}}, "eclipsed": {"sites": "AbBcA AcBbA", "energy_over_the_first_hollow_meV_per_cell": {"r²SCAN+rVV10": 135.13, "LDA": 140.28, "HSE06-D3(BJ)": 195.8}, "spacing_A": {"r²SCAN+rVV10": 3.757, "rev-vdW-DF2": 3.663, "optB86b-vdW": 3.662, "LDA": 3.606}, "upward_force_left_on_the_upper_layer_eV_per_A_per_cell": {"HSE06-D3(BJ)": -0.094}}}, "sliding_between_the_hollows": {"change_in_the_step_from_the_first_to_the_second_mV": {"r²SCAN+rVV10": -44.7, "rev-vdW-DF2": -75.8, "optB86b-vdW": -72.1, "LDA": -94.3, "HSE06-D3(BJ)": -35.0}, "half_the_change_in_polarisation_pC_per_m": {"r²SCAN+rVV10": 0.198, "rev-vdW-DF2": 0.336, "optB86b-vdW": 0.319, "LDA": 0.417, "HSE06-D3(BJ)": 0.155}, "methods_agree_on_that_change's_sign": "yes", "barrier_from_the_lower_hollow_meV_per_cell": {"r²SCAN+rVV10": 27.97, "LDA": 31.33}, "barrier_from_the_lower_hollow_meV_per_A2": {"r²SCAN+rVV10": 1.991, "LDA": 2.282}, "largest_shear_stress_out_of_the_lower_hollow_MPa": {"r²SCAN+rVV10": 428.0, "LDA": 493.0}}, "lone_wall_between_opposite_domains": {"model": "These are worked out from each method's sliding curve and the layer's stiffness, by the continuum Frenkel–Kontorova model of two flat sheets that share the strain, and not from a cell with a wall in it. A shear wall runs along the slip, and a tensile one across it. The width is the slip over its steepest gradient.", "layer's_C11_and_C12_N_per_m": {"r²SCAN+rVV10": [75.8, 30.2], "rev-vdW-DF2": [66.2, 25.6], "optB86b-vdW": [67.0, 26.5], "LDA": [71.7, 30.3]}, "shear_wall's_energy_eV_per_nm": {"r²SCAN+rVV10": 0.783, "optB86b-vdW": 0.754, "LDA": 0.794}, "shear_wall's_width_nm": {"r²SCAN+rVV10": 3.11, "optB86b-vdW": 2.85, "LDA": 2.74}, "tensile_wall's_energy_eV_per_nm": {"r²SCAN+rVV10": 1.427, "optB86b-vdW": 1.372, "LDA": 1.478}, "tensile_wall's_width_nm": {"r²SCAN+rVV10": 5.67, "optB86b-vdW": 5.18, "LDA": 5.09}}, "r²SCAN+rVV10_along_the_long_diagonal": {"shift_from_the_eclipsed_stacking_A": [0.0, 2.325, 2.907, 3.488], "energy_meV_per_cell": [135.13, 0.0, 13.63, 27.97], "spacing_A": [3.757, 2.976, 3.023, 3.105], "potential's_step_mV": [0.0, 22.4, 25.8, 0.0]}, "r²SCAN+rVV10_structure_in_the_first_hollow": {"cell_A": [[3.4881, -2.0138, 0.0], [3.4881, 2.0138, 0.0], [0.0, 0.0, 31.0]], "fractional_positions": {"Se": "0.0000 0.0000 0.2348; 0.3333 0.3333 0.3556; 0.0000 0.0000 0.4520; 0.3333 0.3333 0.5480; 0.6667 0.6667 0.6444; 0.3333 0.3333 0.7652", "In": "0.3333 0.3333 0.2747; 0.6667 0.6667 0.4097; 0.0000 0.0000 0.5903; 0.6667 0.6667 0.7253"}}, "notes_on_the_results": {"doubts": ["A layer's own planes slip into another stacking at these shifts from the eclipsed one, with these energies a cell over the first hollow: in r²SCAN+rVV10 at 1.2 Å (−1 meV); in rev-vdW-DF2 at 1.2 Å (−19 meV); in optB86b-vdW at 1.2 Å (−34 meV); in LDA at 1.1 Å (−30 meV). Holding its mean place shears it, which can set that off. Those points are left out below, and where one lies between the hollows no barrier, stress or wall is given. In the hollows the layers may keep their form only by symmetry."]}, "run_times": ["r²SCAN+rVV10 relaxation in VASP, 3 runs (5 atoms): 115 to 255 s each on 8 vCPUs (AMD EPYC, Intel Xeon).", "r²SCAN+rVV10 relaxation in VASP, 11 runs (5 to 10 atoms): 342 to 1,898 s each on 16 vCPUs (AMD EPYC, Intel Xeon).", "r²SCAN+rVV10 single point and bands in VASP (10 atoms): 554 s on 16 vCPUs (AMD EPYC).", "r²SCAN+rVV10 single points in VASP (10 atoms): 599 s on 16 vCPUs (Intel Xeon).", "rev-vdW-DF2 relaxation in VASP, 6 runs (5 to 10 atoms): 88 to 382 s each on 8 vCPUs (AMD EPYC, Intel Xeon).", "rev-vdW-DF2 relaxation in VASP, 4 runs (10 atoms): 481 to 1,905 s each on 16 vCPUs (AMD EPYC, Intel Xeon).", "rev-vdW-DF2 single point and bands in VASP (10 atoms): 158 s on 16 vCPUs (AMD EPYC).", "rev-vdW-DF2 single point and bands with spin–orbit coupling in VASP (10 atoms): 508 s on 32 vCPUs (Intel Xeon).", "rev-vdW-DF2 single points in VASP (10 atoms): 528 s on 8 vCPUs (AMD EPYC).", "optB86b-vdW relaxation in VASP, 6 runs (5 to 10 atoms): 81 to 345 s each on 8 vCPUs (AMD EPYC).", "optB86b-vdW relaxation in VASP, 4 runs (10 atoms): 727 to 7,922 s each on 16 vCPUs (AMD EPYC).", "optB86b-vdW single point and bands in VASP (10 atoms): 233 s on 16 vCPUs (Intel Xeon).", "optB86b-vdW single points in VASP (10 atoms): 528 s on 8 vCPUs (AMD EPYC).", "LDA relaxation in VASP, 6 runs (5 to 10 atoms): 32 to 366 s each on 8 vCPUs (AMD EPYC).", "LDA relaxation in VASP, 4 runs (10 atoms): 963 to 1,830 s each on 16 vCPUs (AMD EPYC, Intel Xeon).", "LDA single point and bands in VASP (10 atoms): 114 s on 16 vCPUs (AMD EPYC).", "LDA single points in VASP (10 atoms): 505 s on 8 vCPUs (AMD EPYC).", "HSE06-D3(BJ) single point in VASP, 3 runs (10 atoms): 811 to 1,269 s each on 32 vCPUs (AMD EPYC, Intel Xeon).", "r²SCAN+rVV10 single points with spin in VASP (10 atoms): 665 s on 16 vCPUs (AMD EPYC).", "r²SCAN+rVV10 single points of the layers, together and alone, in VASP (10 atoms): 424 s on 16 vCPUs (AMD EPYC)."]}